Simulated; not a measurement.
{"formula": "LaYS2F2", "space_group": "P4mm", "property": "large polarons", "method": {"name": "r²SCAN, by Fröhlich's model and Feynman's solution of it, from the band masses, the Born charges and the vibrations at Γ", "program": "dft", "known_error": "In our tests on six simple semiconductors and halides, the electrons' coupling lay within 20% of the value that follows from measurements in five (listed by Devreese, arXiv:cond-mat/0004497) and was half of it in CuCl (whose measured phonon we took from memory), and holes, edges of d or f bands and compounds of Pb, Bi or Po weren't tested."}, "notes": ["Masses are in electron masses, at the polar phonons' energy from each band edge, and α is the Fröhlich coupling. The model leaves out short-range forces, which can trap a carrier whatever its α.", "The remaining notes are on the crystal's structure and ground state.", "The gap in r²SCAN is typically 20 to 30% too narrow, by our tests."], "values": {"electron_frohlich_coupling": 1.69, "electron_polaron_binding_meV": 74, "electron_polaron_mass_m_e": 0.64, "hole_frohlich_coupling": 3.03, "hole_polaron_binding_meV": 135, "hole_polaron_mass_m_e": null, "mean_longitudinal_polar_phonon_meV": 43}, "structure": {"cell": {"a": 3.919, "c": 6.918}, "sites": [["La", "1a", 0, 0, 0], ["Y", "1b", 0.5, 0.5, 0.4581], ["S", "1a", 0, 0, 0.5713], ["S", "1b", 0.5, 0.5, 0.8659], ["F", "2c", 0.5, 0, 0.2359]], "relaxed_in": "r²SCAN", "starting_structure": "a calculated one from the Open Quantum Materials Database"}, "ground_state": {"method": "r²SCAN", "program": "dft", "energy_above_hull_meV_per_atom": 32, "magnetic_order": "none"}, "notes_on_the_results": {"notes": ["ε∞ is 5.28 and ε₀ is 18.0, and 1/ε∞ − 1/ε₀, as a mean over directions, is 0.135. The longitudinal polar modes that screen most lie between 37 and 50 meV.", "Electrons, at Γ: the conductivity mass is 0.46, and α uses ⟨√m⟩² = 0.48. Summed over the polar modes, α is 1.69, and with a mean phonon of 43 meV the length √(ħ/2mω) is 13.6 Å. The polaron is bound by 74.2 meV, and its mass is 0.64. By direction and band, the masses run from about 0.35 to 1.1 or more, so one mass stands for them only roughly.", "Holes, at Γ: the conductivity mass is 1.3, and α uses ⟨√m⟩² = 1.6, over 3 bands. Summed over the polar modes, α is 3.03, and with a mean phonon of 43 meV the length √(ħ/2mω) is 7.5 Å. The polaron is bound by 135 meV, and its mass is 2.7. The bands' mixing, which is left out, would make the polaron heavier. By direction and band, the masses run from about 0.35 to 6.5 or more, so one mass stands for them only roughly. The band is no ellipsoid, and by a rough estimate its warping could change the polaron's mass by over a fifth. So the polaron's mass counts as no value.", "Each band within 0.12 eV of an edge is calculated out to 0.4 Å⁻¹ from it, and interpolated smoothly between the calculated directions. The conductivity mass is from the carriers' mean squared speed in those bands, by Boltzmann's weights. Their kT is set to two fifths of the phonons' energy, so that a parabolic band's current would be carried at that energy.", "For the coupling and the range of masses, a band is taken as a parabola in each direction, which understates α and the polaron's mass where it flattens further out. Where it doesn't reach the phonons' energy, the parabola is fitted where it comes nearest to that, and is rough. In the coupling, a split-off band counts by its Boltzmann factor at 300 K, or is left out if it's over 0.04 eV away and flat in some direction. A polaron's mass is the conductivity mass times the factor that Feynman's whole solution gives for the ellipsoid that best fits its band."]}, "run_times": {"this_property": ["r²SCAN DFPT Γ-point phonons, permittivity and Born charges with their ground state (6 atoms, 128 k-points, further k-points of its own for the field's response): 78 s on 4 vCPUs (Intel Xeon).", "r²SCAN single point with band energies (6 atoms, 96 k-points, bands at 49 k-points): 14 s on 4 vCPUs (Intel Xeon).", "Together these used 6.1 vCPU-minutes."]}}